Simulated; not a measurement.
{"formula": "CaLa2Mg5", "space_group": "I4/mmm", "property": "optical response and colour of a metal", "method": {"name": "r²SCAN", "program": "our DFT code", "known_error": "In our tests on 21 metals, its reflectance near 633 nm missed the measured one by 4 percentage points in the median, but by 19 to 28 in copper, TiN and AuAl₂, and in an earlier test by 38 in VN."}, "notes": ["The spectrum is that of independent particles, without local fields or spin–orbit coupling. The free electrons' damping isn't calculated, but taken as 0.1 eV. The transitions between bands are smeared by 0.1 eV, and their lifetimes, which would smooth peaks and dips, are left out.", "A reflectance is a flat surface's at normal incidence, and the colour is that of its mirror reflection in daylight. They and ε are means over polarisations. The film is free-standing and has that mean ε, and the sunlight is AM1.5G. The sphere is far smaller than the wavelength, and a value for a range is a mean over photon energy.", "These are the figures of the magnetic order that is given, and can change much with that order. The plasma energy and colour can be far off if the moments are false. r²SCAN misplaces the f levels of La, so the transitions from or to them are unreliable.", "The lowest plasmon is taken as the first energy at which ε₁ rises through zero with an ε₂ under 2, or under 5 if that zero is sharp. The strongest peak of energy loss can lie far higher. Over 8 eV ε₁ often grazes zero, so the plasmon can be many eV wide, and another zero could have counted. Its energy hasn't been tested against measurement."], "caution": "The crystal's structure or ground state is in some doubt; see the notes after the results.", "values": {"unscreened_plasma_energy_of_free_electrons_eV": 3.11, "least_unscreened_plasma_energy_over_polarisations_eV": 2.64, "polarisation_of_plasmon_and_onset": "across c", "lowest_plasmon_eV": 10.54, "interband_onset_eV": null, "reflectance_percent": {"450 nm": 57, "550 nm": 65, "633 nm": 63, "650 nm": 63}, "permittivity_at_633_nm": {"ε1": -8.9, "ε2": 20}, "interband_ε2": {"0.5 eV": 99, "0.75 eV": 50, "1 eV": 33, "1.25 eV": 27, "1.5 eV": 23, "2 eV": 19, "3 eV": 9.2, "5 eV": 2.5}, "plasmonic_quality_−ε1/ε2_at_633_nm": 0.45, "colour_CIELAB": {"L*": 84, "a*": -2, "b*": 6, "C*": 6}, "sunlight_absorbed_by_an_opaque_piece_percent": 36, "daylight_through_a_10_nm_film_percent": 28, "width_of_hyperbolic_range_eV": 0.0, "absorption_of_a_small_sphere_in_water_um2_per_um3": {"400 to 700 nm": 21, "700 to 1350 nm": 5.5}, "mean_interband_ε2_from_800_to_2500_nm": 41}, "structure": {"cell": {"a": 5.189, "c": 17.169}, "sites": [["Ca", "2a", 0, 0, 0], ["La", "4e", 0, 0, 0.2609], ["Mg", "2b", 0, 0, 0.5], ["Mg", "8g", 0, 0.5, 0.1133]], "relaxed_in": "r²SCAN", "starting_structure": "a calculated one from the Alexandria database"}, "ground_state": {"method": "r²SCAN", "program": "our DFT code", "energy_above_hull_meV_per_atom": 63, "magnetic_order": "ferromagnetic", "kind_of_order_is_decided_in_this_method": false}, "repeats": [{"of": "a metal's optical spectrum", "report": ["Where the record gives no value, any figure that this repeat has for it isn't a value either.", "Optical spectrum by independent particles, in VASP with r²SCAN, on the structure that r²SCAN relaxed in our DFT code, without local fields or spin–orbit coupling. It takes from our DFT code what the highest bands add to ε₁. The free electrons' damping isn't calculated, but taken as 0.1 eV. VASP smears the transitions by 0.25 eV, against 0.1 in our DFT code, so more of the lowest ones' absorption can show at 0.5 eV.", "The free electrons' plasma energy is 3.09 eV (3.3 across c and 2.6 along c). The plasmon is given for light polarised across c, where the crystal conducts best. With the other transitions, the lowest plasmon lies at 10.57 eV, where that polarisation's ε₁ rises through zero and ε₂, with the free electrons' part, is 0.17.", "The transitions between bands give a mean ε₂ of 87 at 0.5 eV, 36 at 1 eV, 18 at 2 eV, 9.0 at 3 eV and 2.7 at 5 eV. For light polarised across c, their ε₂ is already over 1 at 0.3 eV, the lowest energy that is looked at, so no onset is given. A clear window, in which it stays under 1 just above the plasmon, is looked for only where the plasmon lies under 5 eV.", "At 633 nm (1.96 eV) the mean ε is −8.7 + 19i, so that −ε₁/ε₂ is 0.46, and a flat surface reflects 63%, as a mean over polarisations. By axis it reflects 64% across c and 61% along c, a contrast of 3 points.", "It reflects 58% at 450 nm, 64% at 550 nm and 63% at 650 nm. In daylight that is a lightness L* of 83, with a* = −1 (red is positive and green negative) and b* = 4 (yellow is positive and blue negative), for a chroma of 5.", "An opaque piece absorbs 36% of sunlight (AM1.5G), and a free film 10 nm thick, with its ε averaged over directions, would pass 28% of daylight.", "A sphere of it in water, far smaller than the wavelength, has a cross-section for absorption, in μm² for each μm³, of 21 from 400 to 700 nm and 5.3 from 700 to 1350 nm, as means over photon energy. It has no strong, clear peak between 0.5 and 5 eV, but rises to 199 by 5 eV. The sphere's plasmon needs ε₁ near −3.5 and a small ε₂.", "From 800 to 2500 nm the transitions between bands give a mean ε₂ of 42. Within that range their ε₂ is 87 at 0.5 eV, 54 at 0.75 eV, 36 at 1 eV, 28 at 1.25 eV and 24 at 1.5 eV.", "From 0.3 eV, the lowest energy that is looked at, to 0.44 eV, ε₁ is negative for one polarisation and positive for another. But to count as hyperbolic it has to be larger in size than ε₂ in both, and no such range is 0.05 eV wide. Within that stretch it comes nearest at 0.31 eV, where ε is −32 + 141i across c and 7.1 + 126i along c.", "These values are from the mean of the spectra on several k-meshes, whose plasma energies are 3.1, 3.1 and 3.1 eV."]}], "notes_on_the_results": {"notes": ["The free electrons' plasma energy is 3.11 eV (3.3 across c and 2.6 along c). The plasmon is given for light polarised across c, where the crystal conducts best. With the transitions between bands, the lowest plasmon lies at 10.54 eV, where that polarisation's ε₁ rises through zero and ε₂, with the free electrons' part, is 0.17.", "For light polarised across c, the ε₂ of the transitions between bands is already over 1 at 0.3 eV, the lowest energy that is looked at, so no onset is given. A clear window, in which it stays under 1 just above the plasmon, is looked for only where the plasmon lies under 5 eV.", "At 633 nm, depending on the polarisation, it reflects 64% across c and 61% along c, a contrast of 3 points.", "The absorption of a small sphere of it in water has no strong, clear peak between 0.5 and 5 eV, but rises to 210 μm² per μm³ by 5 eV. The sphere's plasmon needs ε₁ near −3.5 and a small ε₂.", "The remaining notes are on the crystal's structure and ground state.", "The magnetic order is undecided, since the lowest states are too close to rank with confidence. DFT often gives a metal weak moments that the real one lacks, so this one's may not be real."]}, "run_times": {"this_property": ["Our DFT code, r²SCAN single point with independent-particle optics (8 atoms, 392 k-points, 196-point k-mesh for the optics, 135 bands, k·p interpolation between the k-points, spin-polarised): 1.7 min on 4 vCPUs (AMD EPYC)."]}}